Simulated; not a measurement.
{"formula": "Sc2FeGa3", "space_group": "P-1", "property": "magnetic ground state among collinear orders", "method": {"name": "r²SCAN", "program": "dft", "known_error": "On metals of V to Ni other than oxides and halides in our tests, it told rightly whether a magnet has a net moment or is an antiferromagnet in 82 of 96, made strong magnets' net moments 14% too large on average, and gave moments to 13 of 22 that have no magnetic order. Its competing phases and elements may have used any of our builds. Put on one zero, their energies agreed within 0.13 meV per atom in nine of ten, but about one magnetic run in fifty ended in another state."}, "notes": ["The moments are spins alone, and a site's is that within a sphere whose radius is about 0.4 of its atom's shortest bond.", "A label such as Sc1 counts that element's sites, in the structure's order.", "r²SCAN puts the magnetic metals Cr, Fe and Co too low in energy beside many of their compounds, so one that has been made can seem unstable, most of all where that element is among its competing phases.", "Plain r²SCAN's moments in the antiferromagnetic metals that we tested were about right where the measured ones are large, but 1 to 2 μB too high where those are about 2 μB or less. Plain r²SCAN also gives moments, small or large, to many metals that have no magnetic order."], "caution": "Some of these results are doubtful; see the notes after them.", "values": {"magnetic_order": "antiferromagnetic", "kind_of_order_is_decided_in_this_method": true, "net_moment_μB_per_formula_unit": 0.0, "site_moments_μB": {"Sc1": [0.11, -0.11], "Sc2": [0.03, -0.03], "Fe": [2.54, -2.54]}, "list_of_orders_from_another_structure_or_filling": [{"order": "spins opposed in half of the Fe–Fe pairs at 3.98 Å, all at 4.93 Å and none at 5.06 Å", "energy_meV_per_magnetic_atom": -50}, {"order": "spins opposed in half of the Fe–Fe pairs at 3.98 Å, half at 4.93 Å and none at 5.06 Å", "energy_meV_per_magnetic_atom": -48}, {"order": "the ground state's order (spins opposed in half of the Fe–Fe pairs at 3.98 Å, half at 4.93 Å and all at 5.06 Å)", "energy_meV_per_magnetic_atom": -48}, {"order": "spins opposed in none of the Fe–Fe pairs at 3.98 Å, none at 4.93 Å and all at 5.06 Å", "energy_meV_per_magnetic_atom": -43}, {"order": "spins opposed in all of the Fe–Fe pairs at 3.98 Å, all at 4.93 Å and none at 5.06 Å", "energy_meV_per_magnetic_atom": -38}, {"order": "parallel spins", "energy_meV_per_magnetic_atom": 0}]}, "structure": {"cell": {"a": 5.381, "b": 5.388, "c": 7.999, "alpha": 103.81, "beta": 104.03, "gamma": 105.27}, "sites": [["Sc", "2i", 0.2175, 0.2806, 0.4968], ["Sc", "2i", 0.2366, 0.7468, 0.9809], ["Fe", "2i", 0.3924, 0.8912, 0.6657], ["Ga", "2i", 0.1835, 0.1714, 0.8279], ["Ga", "2i", 0.2141, 0.7133, 0.3366], ["Ga", "2i", 0.3446, 0.3302, 0.1703]], "relaxed_in": "r²SCAN", "starting_structure": "a calculated one from the Alexandria database"}, "ground_state": {"method": "r²SCAN", "program": "dft", "energy_above_hull_meV_per_atom": 38}, "notes_on_the_results": {"notes": ["By their coarse meshes of k-points, the list's energies can be several meV off.", "The runs in the list of orders had another structure, spin state or filling of the orbitals than the ground state, so their energies don't measure the coupling of its spins.", "The crystal's relaxation began in space group Fmmm with 12 atoms in the primitive cell, and didn't keep that symmetry.", "Spins are parallel out to 3.46 Å, and opposed in all of the Fe–Fe pairs at 4.74 Å and in all at 4.96 Å. The spins form alternating (101) layers, 3.6 Å apart.", "This is the lowest state found from 12 collinear starts. The list's distances and energies, per Fe, are from rougher runs with fewer k-points, on the structure to which parallel spins first relaxed. With the two compared states relaxed and with the full k-points, this state lies 33 meV per Fe below parallel spins. The order that is lowest in the list has no final run to set against this one, so the pattern of the opposed spins is in doubt. The list leaves out further states, from −9.5 up.", "Parallel spins gain 142 meV per Fe by a distortion that changes the crystal's symmetry, to which an opposed order led, and the comparison allows for that."]}}